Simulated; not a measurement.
{"formula": "Ca3P2", "space_group": "C2/m", "property": "band gap under pressure", "method": {"name": "r²SCAN+rVV10, from cells of slightly less and more volume with the shape and atoms relaxed, at 0 K", "program": "dft", "known_error": "In our tests of r²SCAN on nine mostly stiff crystals without moments, the gap's dE/d ln V was on average 1.0 eV from the measured one and its dE/dP 7 meV per GPa, though a soft crystal's error per GPa can be many times that."}, "notes": ["The remaining notes are on the crystal's structure and ground state.", "The gap in r²SCAN+rVV10 is typically 20 to 30% too narrow, by our tests."], "caution": "Some of these results are doubtful; see the notes after them.", "structure": {"cell": {"a": 16.991, "b": 4.459, "c": 10.763, "beta": 98.31}, "sites": [["Ca", "2a", 0, 0, 0], ["Ca", "4i", 0.0278, 0, 0.6596], ["Ca", "4i", 0.2945, 0, 0.3728], ["Ca", "4i", 0.3265, 0, 0.0271], ["Ca", "4i", 0.3705, 0, 0.712], ["P", "4i", 0.1395, 0, 0.4831], ["P", "4i", 0.182, 0, 0.1369], ["P", "4i", 0.4666, 0, 0.186]], "relaxed_in": "r²SCAN+rVV10", "starting_structure": "a calculated one from the Open Quantum Materials Database"}, "values": {"gap_slope_with_pressure_meV_per_GPa": -37.0, "gap_slope_with_log_volume_eV": 1.56, "least_direct_gap_slope_with_log_volume_eV": 0.91, "hydrostatic_bulk_modulus_GPa": 42.1}, "ground_state": {"method": "r²SCAN+rVV10", "program": "dft", "energy_above_hull_meV_per_atom": 0, "band_gap_eV": 2.0, "magnetic_order": "none"}, "notes_on_the_results": {"notes": ["With 2% less and more volume (steps of 0.02 in ln V), and the shape and atoms relaxed, the pressure changes by +0.86 and −0.83 GPa, which is a bulk modulus of 42.1 GPa. Each 1% of volume changes a by 0.61%, b by 0.09% and c by 0.34%, and the angles too.", "The r²SCAN+rVV10 gap changes by −32 meV when squeezed and by +30 meV when stretched, so dE/d ln V is 1.56 eV and dE/dP is −37.0 meV per GPa.", "The least direct gap changes by −18 meV when squeezed and by +18 meV when stretched, so its dE/d ln V is 0.91 eV and its dE/dP is −21.6 meV per GPa.", "A slope of under 1 eV in the volume is within the method's error, so even its sign is unsure."]}, "run_times": {"this_property": ["r²SCAN+rVV10 relaxation in a fixed cell, 9 runs (15 atoms, 108 k-points): from 13 s (2 steps) to 44 s (4 steps) on 16 vCPUs, summing to 3.4 min.", "r²SCAN+rVV10 single point with band energies, 3 runs (15 atoms, 30 k-points): from 9 s to 12 s (both of those: bands at 42 k-points) on 16 vCPUs (AMD EPYC), summing to 33 s.", "Together these used 63 vCPU-minutes."]}}